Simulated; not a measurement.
{"defect": "interstitial H", "place": "1.8 Å into the InAs from interface 1, the upper cation-terminated (001) face of InAs under HfO₂", "stack": "HfO₂ on In-terminated InAs(001)", "series": ["interstitial H in a stack of HfO₂ on In-terminated InAs(001), by its depth at interface 1, the upper cation-terminated (001) face of InAs under HfO₂"], "model": "The clean cell has 227 atoms and is 12.2 × 12.2 Å in the plane. It repeats 16 Å of InAs and 12 Å of amorphous HfO₂, with no vacuum. The cell is a periodic stack of 16 Å of InAs(001), at its own r²SCAN lattice in the plane, and 12 Å of amorphous HfO₂, of about 9.9 g/cm³. The channel's two faces have 35 In–O and 2 In–H bonds. The film has just enough oxygen to close every shell. The learned potentials NEP89 and PET-MAD melted the film and cooled it over about 160 ps, with restraints that kept the faces' chosen bonds, the layers and a small dipole, and kept it from crystallising. It was chosen from several such quenches for a clean gap and a weak field in the channel, in r²SCAN. r²SCAN made and undid 24 defects in it, to let it settle, and relaxed its atoms and its period. A real interface has many local structures, and this is only one model.", "method": "Plane-wave PAW DFT in our DFT code, with waves that fade out about a cutoff of 510 eV and end at 561, the one k-point (¼, ¼, ¼) and 0.01 eV of Gaussian smearing. The meta-GGA r²SCAN and the screened hybrid HSE06 each relaxed all the atoms, at a fixed lattice. The learned potential PET-MAD, which knows no charge, relaxed 70 starts near this site and proposed 31 forms. Rough neutral single points, and then the relaxed states' orbitals, suggested which charges could be stable with the Fermi level between about -1.6 and 2.5 eV on HSE06's scale below. No charge past ±4 was tried, nor past ±2 in a cell that differs from the clean one only by an O atom or an added H. r²SCAN relaxed the likeliest forms, and some that were built by rule, with the charge +1, 0 or −1. In each charge that it held, it also relaxed any new form among the lowest two that another learned potential found from those forms and 32 or more distortions. That search had two rounds, whose starts and forms are counted together, repeats included. The second had more and other distortions, and handed up to twice as many forms to r²SCAN. HSE06 relaxed the lowest of them and further starts, with the charge +1, 0 or −1. Each charge's lowest state was then solved again, in every functional, with a free spin and a search for lower electronic states. A charge counts only if it stays at the defect. Its periodic images are removed by this study's own solution of Komsa and Pasquarello's model, with a Gaussian charge and a fitted dipole between layers of calculated permittivity, lined up at the far atoms. As a check, HSE06 relaxed each state again in a cell of twice the area, without that search. A layer's band edges are calculated apart, in the same functional on a k-mesh, and lined up by the potential at its inner atoms. They are the bulk material's, and lack a thin layer's confinement, though a monolayer's are those of the lone sheet. A crystal's have r²SCAN's shift from spin–orbit coupling, which nothing else has, and a glass's lie in the tails of its bands. No energy has vibrations or temperature.", "known_errors": "Against 10 measured levels of dangling bonds at Si and SiC under SiO₂, HSE06 was 0.58 eV off on average (28% of the gap). That failed our check, as it did no better between like cases than predicting no change. On Si its +1/0 levels were on average 0.31 eV too low (28%), and its 0/−1 levels 0.13 eV too high (12%). On SiC those of a C adatom over a second-layer C, which may not be the measured centre, were 2.01 eV too high (62%). Against 46 measured levels of main-group defects in bulk crystals, placed in the middle of such stacks' channels, HSE06 gave a value for 43, and was 0.13 eV off on average (7% of the gap). That missed our marks, but beat predicting no change between like cases. Against 24 measured levels of transition metals placed likewise, HSE06 was 0.18 eV off on average (13% of the gap). That passed our check. Against 9 measured levels in insulators, which are less surely assigned, HSE06 gave a value for 7, and was 0.54 eV off on average (8% of the insulator's calculated gap), mostly too low. That missed our marks, but beat predicting no change between like cases. Against 36 measured valence offsets at insulators, HSE06 was 0.73 eV off on average (36% of their size), mostly too low. That missed our marks, but beat predicting no change between like cases. HSE06's isotropic hyperfine couplings were a median of 22% from 9 measured ones. That missed our marks, but beat predicting no change between like cases. A 4×4 k-mesh moved r²SCAN's formation energies of seven defects by up to 0.03 eV (about 1%) in a stack on Si that is 12 Å wide, and a Si vacancy's by 0.18 eV (about 5%) in one of 11 Å. The search for forms had one round unless the method says two, and it can miss a lower one, above all in a glass. After one round, a harder search put some charge over 0.1 eV lower in r²SCAN in 18 of 70 random defects, by 0.55 eV on average (19% of those formation energies) and up to 1.3. After two, a third round did so in 8 of 50 others, by 0.47 eV on average (23% of those formation energies) and up to 1.0. A state with fewer than two unpaired electrons had our DFT code's light search for lower electronic states, and its standard one lowered none of 180 such states. In 139 defects, VASP's r²SCAN levels on the same structures differed by 0.02 eV on average (0.8% of the first layer's HSE06 gap).", "notes": ["In charge 0 the atoms ended in different forms in HSE06 and r²SCAN, so part of their difference is one of structure.", "In charge +1 it lies 0.7 Å into the amorphous HfO₂ from interface 1, the upper cation-terminated (001) face of InAs under HfO₂.", "At a level outside the gap of InAs, one of the two charges would in time give its carrier to those bands. It stays at the defect here, since this thin cell's gap is wider or its own atoms hold it."], "conventions": "Edges, levels and orbitals count from each functional's own valence edge of InAs, where that layer comes nearest to the defect. A formation energy has the Fermi level there, and exchanges atoms with H₂ molecules. Atoms keep their numbers in the clean stack. The near atoms' places count from the defect's centre, with z across the layers. Each is at its periodic image nearest that, so a bond may cross the cell's edge. An IAO charge is an atom's charge in our DFT code's intrinsic atomic orbitals. A distortion includes any shift of whole layers against each other, which so small a cell can exaggerate.", "band_edges_eV": {"HSE06": {"InAs": {"valence": 0.0, "conduction": 0.25}, "amorphous HfO₂": {"valence": -2.48, "conduction": 3.07}}, "HISS": {"InAs": {"valence": 0.0, "conduction": 0.55}, "amorphous HfO₂": {"valence": -2.97, "conduction": 3.39}}, "TASK": {"InAs": {"valence": 0.0, "conduction": 0.57}, "amorphous HfO₂": {"valence": -2.04, "conduction": 3.28}}, "r²SCAN": {"InAs": {"valence": 0.0, "conduction": -0.02}, "amorphous HfO₂": {"valence": -1.95, "conduction": 2.49}}}, "lowest held charges as the Fermi level rises through the gap of InAs": {"HSE06": ["+1"], "HISS": ["+1"], "TASK": ["+1"], "r²SCAN": ["+1"]}, "charge_transition_levels": [{"charges": "+1/0", "eV": {"HSE06": 2.33, "HISS": 2.61, "TASK": 2.24, "r²SCAN": 2.12}, "against InAs": {"over the conduction edge": ["HSE06", "HISS", "TASK", "r²SCAN"]}, "in_HSE06": {"both_charges_can_be_the_lowest": false, "mass_weighted_distortion_angstrom_root_u": 15.0, "note": "The two charges differ in their bonds, so the distortion and any relaxation energy include that rebonding, which may have a barrier.", "from the edges of InAs, eV": {"over_valence": 2.33, "under_conduction": -2.09}, "from the edges of amorphous HfO₂, eV": {"over_valence": 4.81, "under_conduction": 0.74}, "at the fixed atoms of charge 0": {"vertical_level_eV": 0.57, "relaxation_energy_eV": 1.77}, "eV in a cell of twice the area": 2.36}}, {"charges": "+1/−1", "eV": {"HSE06": 1.35, "HISS": 1.52, "TASK": 1.19, "r²SCAN": 1.04}, "against InAs": {"over the conduction edge": ["HSE06", "HISS", "TASK", "r²SCAN"]}, "in_HSE06": {"both_charges_can_be_the_lowest": true, "mass_weighted_distortion_angstrom_root_u": 11.0, "note": "The two charges differ in their bonds, so the distortion and any relaxation energy include that rebonding, which may have a barrier.", "from the edges of InAs, eV": {"over_valence": 1.35, "under_conduction": -1.11}, "from the edges of amorphous HfO₂, eV": {"over_valence": 3.83, "under_conduction": 1.72}, "eV in a cell of twice the area": 1.36}}, {"charges": "0/−1", "eV": {"HSE06": 0.37, "HISS": 0.43, "TASK": 0.14, "r²SCAN": -0.05}, "against InAs": {"over the conduction edge": ["HSE06"], "in the gap": ["HISS", "TASK"], "under the valence edge": ["r²SCAN"]}, "in_HSE06": {"both_charges_can_be_the_lowest": false, "mass_weighted_distortion_angstrom_root_u": 8.2, "note": "The two charges differ in their bonds, so the distortion and any relaxation energy include that rebonding, which may have a barrier.", "from the edges of InAs, eV": {"over_valence": 0.37, "under_conduction": -0.13}, "from the edges of amorphous HfO₂, eV": {"over_valence": 2.85, "under_conduction": 2.7}, "eV in a cell of twice the area": 0.36}}], "U = E(q+1) + E(q−1) − 2E(q), in eV, by q": {"0": {"HSE06": -1.96, "HISS": -2.18, "TASK": -2.1, "r²SCAN": -2.17}}, "charge_states": [{"charge": "+1", "formation_energy_eV": {"HSE06": -0.88, "HISS": -1.11, "r²SCAN": -0.5}, "in_HSE06": {"net_spin_moment_mu_B": 0, "atoms": [{"atom": "H228", "bonds_angstrom": {"O92": 0.988}, "iao_charge": 0.36}, {"atom": "In1", "bonds_angstrom": {"O105": 2.132, "O103": 2.183, "As14": 2.579, "As9": 2.692}, "bond_angles_degrees": [73.1, 92.2, 110.5, 111.4, 124.1, 136.7], "iao_charge": 0.74, "iao_charge_in_the_clean_stack": 0.76}, {"atom": "O193", "bonds_angstrom": {"Hf146": 1.999, "Hf115": 2.038}, "bond_angles_degrees": [108.9], "iao_charge": -0.79, "iao_charge_in_the_clean_stack": -0.81}, {"atom": "In86", "bonds_angstrom": {"O223": 2.058, "O98": 2.268, "As78": 2.557, "As77": 2.603}, "bond_angles_degrees": [80.8, 99.7, 102.8, 102.8, 120.4, 135.1], "iao_charge": 0.71, "iao_charge_in_the_clean_stack": 0.82}, {"atom": "O92", "bonds_angstrom": {"H228": 0.988, "Hf170": 2.104, "In85": 2.159}, "bond_angles_degrees": [107.4, 116.8, 129.7], "iao_charge": -0.78, "iao_charge_in_the_clean_stack": -0.81}, {"atom": "O94", "bonds_angstrom": {"Hf170": 1.878, "Hf128": 2.04}, "bond_angles_degrees": [160.8], "iao_charge": -0.72, "iao_charge_in_the_clean_stack": -0.73}, {"atom": "Hf127", "bonds_angstrom": {"O203": 2.052, "O113": 2.096, "O129": 2.114, "O217": 2.159, "O226": 2.203, "O161": 2.214, "O156": 2.302}, "iao_charge": 1.53, "iao_charge_in_the_clean_stack": 1.54}], "new_bonds_angstrom": {"O92–H228": 0.99, "Hf127–O156": 2.3}, "broken_bonds_angstrom": {"In1–O193": 2.88, "In86–O92": 3.22, "O94–Hf127": 2.95}, "largest_move_of_a_host_atom_angstrom": {"within 5 Å": 0.64, "beyond": 0.41}, "included_correction_for_periodic_images_eV": 0.04, "near_atoms_angstrom": {"As78": [0.36, -1.13, -0.68], "In86": [-1.14, 0.26, 0.85], "O223": [0.19, 1.53, 1.77], "In65": [1.97, 0.52, -1.95], "O98": [-0.95, -0.8, 2.84], "In81": [1.82, -2.35, 1.06], "O93": [1.77, -0.86, 2.62], "As77": [-2.78, 2.01, -0.16], "In83": [1.63, 2.97, 1.25], "Hf172": [0.53, 0.57, 3.53], "In70": [-1.15, -2.7, -2.12], "H228": [-2.51, -1.21, 2.46], "As62": [0.36, 2.08, -3.29], "As73": [3.45, 1.9, -0.28], "In72": [-1.13, 3.57, -1.66], "O92": [-3.48, -1.35, 2.36], "As61": [-2.61, -1.0, -3.46], "In85": [-4.1, -2.72, 0.8], "Hf170": [-4.38, -0.92, 4.21], "O217": [4.36, 1.12, 4.35], "O94": [-5.34, 0.62, 3.74], "O226": [4.56, -1.52, 5.42], "Hf128": [5.99, 2.45, 3.88], "Hf127": [5.25, 0.42, 6.19], "O113": [-5.26, -0.79, 6.17], "O156": [3.42, -0.15, 7.46], "O161": [4.14, 2.25, 6.77], "O129": [-5.85, 2.19, 5.85], "O203": [5.81, 0.23, 8.16], "Hf146": [1.37, 2.09, 11.52], "Hf115": [-1.92, 2.17, 11.63], "As14": [0.34, -1.1, -12.41], "O105": [2.28, 0.39, 12.38], "O193": [-0.22, 1.7, 12.66], "As9": [3.43, 1.93, -12.45], "In1": [2.24, -0.06, -13.81], "O103": [2.58, -1.53, 14.06]}}, "change of HSE06's formation energy in a cell of twice the area, eV": 0.03, "higher_forms_without_the_electronic_search": {"HSE06": [{"eV_higher": 0.14, "net_spin_moment_mu_B": 0, "new_bonds_angstrom": {"In88–O95": 2.2, "In88–O136": 2.26, "O91–H228": 0.96}, "broken_bonds_angstrom": {"As79–In88": 3.45, "In88–O91": 3.25}}], "r²SCAN": [{"eV_higher": 0.05, "net_spin_moment_mu_B": 0, "new_bonds_angstrom": {"In88–O95": 2.21, "In88–O136": 2.27, "O91–H228": 0.97}, "broken_bonds_angstrom": {"As79–In88": 3.42, "In88–O91": 3.24}}, {"eV_higher": 0.17, "net_spin_moment_mu_B": 0, "new_bonds_angstrom": {"O98–H228": 1.04}, "broken_bonds_angstrom": {"In86–O92": 3.24}}, {"eV_higher": 0.21, "net_spin_moment_mu_B": 0, "new_bonds_angstrom": {"Hf154–H228": 2.34, "O182–H228": 0.99}}, {"eV_higher": 0.34, "net_spin_moment_mu_B": 0, "new_bonds_angstrom": {"O98–H228": 0.97}}, {"eV_higher": 0.99, "net_spin_moment_mu_B": 0, "new_bonds_angstrom": {"As78–H228": 1.51}, "broken_bonds_angstrom": {"As78–In86": 3.56}}]}}, {"charge": "0", "formation_energy_eV": {"HSE06": 1.45, "HISS": 1.5, "r²SCAN": 1.63}, "in_HSE06": {"net_spin_moment_mu_B": 1, "atoms": [{"atom": "H228", "bonds_angstrom": {"As78": 1.51}, "iao_charge": 0.03}, {"atom": "In86", "bonds_angstrom": {"O98": 2.146, "O92": 2.249, "O223": 2.414, "As77": 2.728}, "bond_angles_degrees": [73.6, 81.3, 82.8, 108.5, 140.3, 150.7], "iao_charge": 0.68, "iao_charge_in_the_clean_stack": 0.82}, {"atom": "As78", "bonds_angstrom": {"H228": 1.51, "In81": 2.579, "In65": 2.618, "In70": 2.642}, "bond_angles_degrees": [90.9, 99.1, 112.5, 112.7, 114.6, 121.8], "iao_charge": -0.13, "iao_charge_in_the_clean_stack": -0.3}], "new_bonds_angstrom": {"As78–H228": 1.51}, "broken_bonds_angstrom": {"As78–In86": 3.38}, "largest_move_of_a_host_atom_angstrom": {"within 5 Å": 0.6, "beyond": 0.27}, "hirshfeld_spins": {"In86": 0.33, "As77": 0.12, "O92": 0.05}, "hyperfine_couplings_MHz": [{"atom": "In86", "isotope": "In-115", "isotropic": 5980.2, "principal_values": [5917.5, 5928.4, 6094.6]}, {"atom": "As77", "isotope": "As-75", "isotropic": 667.1, "principal_values": [631.9, 639.4, 730.0]}, {"atom": "In72", "isotope": "In-115", "isotropic": 294.3, "principal_values": [281.2, 284.9, 316.7]}, {"atom": "As78", "isotope": "As-75", "isotropic": 103.6, "principal_values": [91.0, 92.2, 127.7]}], "localised_orbitals": [{"eV": 0.66, "spin": "up", "filling": 1.0, "share_on_the_near_atoms": 0.66, "largest_shares": {"In86": 0.27, "As77": 0.13, "O92": 0.05}}], "included_correction_for_periodic_images_eV": 0.0, "near_atoms_angstrom": {"H228": [0.0, 0.0, 0.0], "As78": [0.61, -1.13, -0.8], "O223": [-0.03, 1.33, 1.78], "In86": [-1.86, -0.16, 1.29], "In65": [2.13, 0.56, -2.1], "In81": [1.86, -2.34, 1.1], "O98": [-0.79, -1.02, 2.95], "O93": [1.88, -0.8, 2.56], "In83": [1.38, 2.78, 1.22], "As77": [-2.73, 2.02, -0.1], "In70": [-1.21, -2.59, -2.03], "Hf172": [0.52, 0.49, 3.52], "As73": [3.4, 1.93, -0.26], "As62": [0.36, 2.09, -3.29], "In72": [-1.17, 3.58, -1.65], "As61": [-2.65, -0.93, -3.44], "O92": [-3.63, -1.12, 2.3]}}, "change of HSE06's formation energy in a cell of twice the area, eV": 0.05}, {"charge": "−1", "formation_energy_eV": {"HSE06": 1.82, "HISS": 1.93, "r²SCAN": 1.57}, "in_HSE06": {"net_spin_moment_mu_B": 0, "atoms": [{"atom": "H228", "bonds_angstrom": {"In86": 1.798}, "iao_charge": -0.21}, {"atom": "In86", "bonds_angstrom": {"H228": 1.798, "O98": 2.185, "O223": 2.207, "As78": 2.658, "As77": 2.705}, "iao_charge": 0.74, "iao_charge_in_the_clean_stack": 0.82}, {"atom": "O92", "bonds_angstrom": {"Hf170": 1.904, "In85": 2.063}, "bond_angles_degrees": [133.1], "iao_charge": -0.79, "iao_charge_in_the_clean_stack": -0.81}], "new_bonds_angstrom": {"In86–H228": 1.8}, "broken_bonds_angstrom": {"In86–O92": 2.84}, "largest_move_of_a_host_atom_angstrom": {"within 5 Å": 0.34, "beyond": 0.24}, "included_correction_for_periodic_images_eV": 0.06, "near_atoms_angstrom": {"As78": [0.42, -1.01, -0.63], "In86": [-1.44, -0.06, 1.01], "O223": [0.02, 1.4, 1.79], "H228": [-2.53, -1.17, 0.11], "In65": [2.02, 0.5, -1.97], "In81": [1.83, -2.33, 1.03], "O98": [-0.81, -0.95, 2.9], "O93": [1.88, -0.8, 2.58], "In83": [1.45, 2.82, 1.22], "As77": [-2.7, 2.05, -0.11], "In70": [-1.07, -2.63, -1.99], "Hf172": [0.54, 0.51, 3.53], "As62": [0.36, 2.08, -3.29], "As73": [3.43, 1.91, -0.26], "In72": [-1.16, 3.59, -1.66], "As61": [-2.59, -0.99, -3.39], "O92": [-3.67, -1.16, 2.37], "In85": [-4.02, -2.55, 0.88], "Hf170": [-4.36, -0.95, 4.13]}}, "change of HSE06's formation energy in a cell of twice the area, eV": 0.04, "higher_forms_without_the_electronic_search": {"HSE06": [{"eV_higher": 0.16, "net_spin_moment_mu_B": 0, "new_bonds_angstrom": {"In88–H228": 1.85, "Hf181–H228": 2.11}, "broken_bonds_angstrom": {"As80–In88": 3.22, "In86–O92": 2.77}}], "r²SCAN": [{"eV_higher": 0.11, "net_spin_moment_mu_B": 0, "new_bonds_angstrom": {"In88–H228": 1.86, "Hf181–H228": 2.11}, "broken_bonds_angstrom": {"As80–In88": 3.18}}, {"eV_higher": 0.15, "net_spin_moment_mu_B": 0, "new_bonds_angstrom": {"In81–H228": 1.94, "Hf181–H228": 2.0}}, {"eV_higher": 0.33, "net_spin_moment_mu_B": 0, "new_bonds_angstrom": {"In85–H228": 1.78, "Hf170–H228": 2.14}, "broken_bonds_angstrom": {"In85–O92": 3.53}}, {"eV_higher": 0.72, "net_spin_moment_mu_B": 0, "new_bonds_angstrom": {"As78–H228": 1.51}, "broken_bonds_angstrom": {"As78–In86": 3.28, "In86–O223": 2.93}}]}}], "agreement_of_the_functionals": {"formation_energies_of_one_sign": "3 of 3"}, "run_times": ["r²SCAN relaxation in our DFT code, 26 runs (227 to 228 atoms): 196 to 756 s each on 16 vCPUs (AMD EPYC, AMD EPYC 9755, Intel Xeon, Intel Xeon 6975P-C).", "search of the defect's forms with the learned potential PET-MAD, 2 runs (228 atoms): 282 to 335 s each on 16 vCPUs (AMD EPYC, Intel Xeon).", "r²SCAN single point with a search for lower states in our DFT code, 4 runs (227 to 228 atoms): 218 to 454 s each on 32 vCPUs (AMD EPYC, Intel Xeon).", "r²SCAN rough single points on the proposed forms in our DFT code, 8 runs (228 atoms): 153 to 624 s each on 16 vCPUs (AMD EPYC, Intel Xeon).", "r²SCAN relaxation in our DFT code, 7 runs (228 atoms): 290 to 995 s each on 32 vCPUs (AMD EPYC, Intel Xeon).", "relaxations with a learned potential, and not DFT, 6 runs (228 atoms): 8 to 20 s each on one shared H100.", "HSE06 relaxation in our DFT code (227 atoms): 31 s on one H200.", "HSE06 single point with a search for lower states in our DFT code (227 atoms): 84 s on one H200.", "HSE06 relaxation in our DFT code, 6 runs (228 atoms): 621 to 5,007 s each on 32 vCPUs (AMD EPYC, Intel Xeon).", "HSE06 single point with a search for lower states in our DFT code, 4 runs (228 atoms): 79 to 89 s each on one H100.", "HISS single point with a search for lower states in our DFT code, 3 runs (228 atoms): 90 to 104 s each on one H100.", "HISS single point with a search for lower states in our DFT code (227 atoms): 124 s on one H200.", "TASK single point with a search for lower states in our DFT code, 3 runs (228 atoms): 22 to 24 s each on one H100.", "TASK single point with a search for lower states in our DFT code (227 atoms): 225 s on 32 vCPUs (AMD EPYC).", "r²SCAN relaxation in our DFT code (227 atoms): 20 s on one H100.", "HSE06 relaxation in our DFT code (454 atoms): 1,822 s on 60 vCPUs (AMD EPYC).", "HSE06 relaxation in our DFT code, 3 runs (455 atoms): 102 to 183 s each on one H100."]}